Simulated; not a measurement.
{"formula": "RuO(SO4)", "space_group": "C2/c", "property": "a calculation that gave no result", "of": {"calculation": "a fit to the energies of spin orders", "settings": {"transition": "Néel"}}, "method": {"name": "a fit to the energies of spin orders, for the crystal as relaxed in r²SCAN", "program": "The DFT code for the ground state"}, "notes": ["Those differ slightly, which adds to the error of any difference between the runs, and can by itself fail a check.", "The remaining notes are on the crystal's structure and ground state.", "r²SCAN can choose the wrong magnetic order, or give one to a crystal that really has none."], "caution": "The crystal's structure or ground state is in some doubt; see the notes after the results.", "structure": {"cell": {"a": 7.299, "b": 7.083, "c": 7.156, "beta": 119.5}, "sites": [["Ru", "4a", 0, 0, 0], ["S", "4e", 0, 0.3949, 0.25], ["O", "4e", 0, 0.9433, 0.25], ["O", "8f", 0.0139, 0.2803, 0.4292], ["O", "8f", 0.1807, 0.4734, 0.8326]], "relaxed_in": "r²SCAN", "starting_structure": "a calculated one from the Alexandria database"}, "ground_state": {"method": "r²SCAN", "program": "dft", "energy_above_hull_meV_per_atom": 9, "magnetic_order": "antiferromagnetic"}, "notes_on_the_results": {"notes": ["The calculation in r²SCAN gave no ordering temperature. The couplings were to be fitted to the energies of collinear orders. 16 runs were made, in cells of up to 28 atoms, of which 13 are left out, for moments that changed their sizes or directions. The k-meshes have 60 to 128 points. That leaves too few to fix the couplings, so there are no values. Spins that turn over or change size with their order don't follow a Heisenberg model.", "The remaining notes are on the crystal's structure and ground state.", "The crystal lies 9 meV per atom above another structure of this formula, one from our own calculations in space group C2/c too but with its atoms arranged differently.", "Without a U, the gap in r²SCAN of a compound with moments on an open d shell can be several times too narrow.", "The ground state leaves out spin–orbit coupling, which is strong on Ru, and can change or remove the moments, and with them the order and any gap."]}, "run_times": {"this_calculation": ["r²SCAN single point, 23 runs (spin-polarised): from 7 s to 25 s (both of those: 28 atoms, 64 k-points) on 16 vCPUs (AMD EPYC), summing to 6.0 min.", "r²SCAN single point, 3 runs (28 atoms, 64 k-points, spin-polarised): 51 s to 5.3 min each on 16 vCPUs (AMD EPYC), summing to 7.2 min.", "Together these used 3.5 vCPU-hours."]}}